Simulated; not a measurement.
{"formula": "BaPd3Bi2", "space_group": "C2/m", "property": "plasma frequency and Fermi velocity", "method": {"name": "r²SCAN", "program": "The DFT code and BoltzTraP2 26.3.1", "known_error": "In our tests on 28 metals, its plasma frequencies missed the measured ones by 13% in the median and were mostly too high, most of all in the magnets Fe and FeSn, at 1.7 and 2.6 times the measured."}, "notes": ["BoltzTraP2 interpolated the bands from 946 irreducible k-points. The sums over the Fermi surface are at 300 K, without spin–orbit coupling. The plasma frequency is Drude's, unscreened. All electrons are taken to have one mean free path λ, which isn't calculated. Correlations that make electrons heavier are left out."], "structure": {"cell": {"a": 17.974, "b": 4.603, "c": 10.982, "beta": 106.27}, "sites": [["Ba", "2a", 0, 0, 0], ["Ba", "4i", 0.157, 0, 0.705], ["Pd", "2d", 0, 0.5, 0.5], ["Pd", "4i", 0.0484, 0, 0.3706], ["Pd", "4i", 0.201, 0, 0.3518], ["Pd", "4i", 0.346, 0, 0.0478], ["Pd", "4i", 0.3639, 0, 0.8032], ["Bi", "4i", 0.203, 0, 0.0989], ["Bi", "4i", 0.3449, 0, 0.5434], ["Bi", "4i", 0.4848, 0, 0.2396]], "relaxed_in": "r²SCAN", "starting_structure": "a calculated one from the Alexandria database"}, "values": {"plasma_frequency_eV": 3.05, "rms_fermi_velocity_1e5_m_per_s": 4.22, "resistivity_times_mean_free_path_1e-16_ohm_m2": 23.7, "lowest_plasma_frequency_eV": 2.11, "highest_plasma_frequency_eV": 4.07, "resistivity_times_mean_free_path_along_best_axis_1e-16_ohm_m2": 14.0, "resistivity_times_mean_free_path_along_worst_axis_1e-16_ohm_m2": 44.6}, "ground_state": {"method": "r²SCAN", "program": "dft", "energy_above_hull_meV_per_atom": 24, "magnetic_order": "none"}, "notes_on_the_results": {"notes": ["The plasma frequency is 4.07 eV along b, 2.62 at 2° from [101] and 2.11 at 21° from c, with a root mean square of 3.05. On their own k-mesh, these sums have 0.49 states per eV and atom at the Fermi level.", "The resistivity times λ is 14.0 × 10⁻¹⁶ Ω m² along b, 30.3 at 7° from [101] and 44.6 at 22° from [10−1], with a harmonic mean of 23.7."]}, "run_times": {"this_property": ["r²SCAN single point with band energies, 8 runs (18 atoms, 120 k-points): from 29 s (bands at 58 k-points) to 2.2 min (bands at 320 k-points) on 16 vCPUs (AMD EPYC), summing to 8.7 min.", "BoltzTraP2, band interpolation and Boltzmann transport, 4 runs (18 atoms, 10 bands): from 3 s (58 irreducible k-points) to 5 s (946 irreducible k-points) on 4 vCPUs (Intel Xeon), summing to 15 s.", "Together these used 2.3 vCPU-hours."]}}